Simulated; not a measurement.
{"formula": "Ni3Sn", "space_group": "P6_3/mmc", "property": "phonon-limited electrical resistivity", "method": {"name": "Harmonic phonons and their coupling to the electrons by linear response in r²SCAN, without spin–orbit coupling, and then the Boltzmann equation, whose result our own script scales to the converged plasma energy", "program": "dft", "known_error": "In our tests it gave 0.35 to 1.6 times the measured resistivities of 37 compounds, and typically 0.85 times."}, "notes": ["The mesh of phonons stands for a supercell 13 Å wide. The electrons' smearing of 0.4 eV, with which the phonons were calculated, can hide a weak charge-density wave. For the sums over the Fermi surface, the phonons and their coupling were interpolated onto a much denser mesh.", "The resistivity that is given without an axis is the inverse of the conductivity's mean over directions, the mean free path is a mean too, and the plasma energy a root mean square.", "In our tests on 20 superconductors, λ in r²SCAN was typically 1.5 times the value inferred from experiment."], "caution": "Some of these results are doubtful; see the notes after them.", "values": {"resistivity_300K_microohm_cm": 12, "resistivity_by_axis_300K_microohm_cm": {"a": 17, "c": 7.0}, "resistivity_rise_300K_percent_per_K": 0.37, "resistivity_77K_microohm_cm": 1.7, "resistivity_of_8nm_wire_along_best_of_three_axes_300K_microohm_cm": 14, "current_weighted_mean_free_path_300K_nm": 12, "drude_lifetime_300K_fs": 26, "electronic_thermal_conductivity_by_wiedemann_franz_300K_W_per_m_K": 64, "plasma_energy_eV": 4.1, "plasma_energy_by_axis_eV": {"a": 3.4, "c": 5.2}, "root_mean_square_fermi_speed_1e6_m_per_s": 0.39, "states_of_both_spins_at_fermi_level_per_eV_per_atom": 0.53, "electron_phonon_coupling_lambda": 0.16, "transport_electron_phonon_coupling": 0.17, "phonon_energy_below_which_half_of_the_transport_coupling_lies_meV": 18, "phonon_energy_below_which_half_of_the_resistivity_at_77K_lies_meV": 16}, "measured": ["Measured: resistivity 6.5 μΩ cm (single crystal, 300 K, resistivity with current along c)."], "structure": {"cell": {"a": 5.245, "c": 4.207}, "sites": [["Ni", "6h", 0.8406, 0.6812, 0.25], ["Sn", "2c", "1/3", "2/3", 0.25]], "relaxed_in": "r²SCAN", "starting_structure": "a measured one from the Crystallography Open Database"}, "ground_state": {"method": "r²SCAN", "program": "dft", "energy_above_hull_meV_per_atom": 8, "magnetic_order": "none"}, "notes_on_the_results": {"notes": ["In μΩ cm, the resistivity is 1207 times the transport coupling, λ_tr, over the square of the plasma energy in eV, times 0.95 for how fully 300 K excites the phonons, and times 0.98 for the rest: the current favours the states that scatter least, and the bands change within kT of the Fermi level. The rise with temperature and the value at 77 K are by Ziman's formula, which at 77 K lay 10 to 80% above the full Boltzmann equation in our tests.", "The wire is a square one along c, the best of three directions at right angles, whose walls scatter every electron diffusely. Wires in other directions may differ: in our two tests on cubic metals, they gave up to 7% more in NiAl, and about twice as much in ReO₃.", "The mean free path isn't scaled to the converged plasma energy, and its convergence with the mesh for the Fermi surface wasn't checked. With an eighth of the points on the mesh for the Fermi surface, the resistivity comes out 1% higher, and the wire's differs by 1%. The full mesh's density of states is within 3% of the converged one. The phonons' own mesh wasn't refined. The phonons were calculated directly at none of the wavevectors that would double the primitive cell, so an instability there could be missed."]}, "run_times": {"this_property": ["r²SCAN single point, 2 runs (8 atoms): 6 s (150 k-points) and 16 s (1,200 k-points) on 4 vCPUs (AMD EPYC).", "r²SCAN relaxation (8 atoms, 441 k-points, 3 steps): 12 s on 4 vCPUs (AMD EPYC).", "r²SCAN DFPT electron–phonon coupling with its ground state, Boltzmann resistivity and Eliashberg equations (8 atoms, 9×9×9 k-mesh, 3×3×3 q-mesh, 20×20×20 fine k- and q-mesh): 11 min on 60 vCPUs (Intel Xeon).", "Together these used 11 vCPU-hours."]}}